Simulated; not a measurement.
{"formula": "Zr2Ni", "space_group": "I4/mcm", "property": "relaxed structure and ground state", "method": {"name": "MS2", "program": "VASP 6.6.1", "in_general": "The crystal is relaxed with density functional theory in VASP, a plane-wave PAW code, using MS2, a meta-GGA functional, with spin. DFT starts from a learned potential's guess (PET-MAD or PET-OMat) where that lies near the starting structure, and from the starting structure too where the guess goes far. A few collinear magnetic orders are tried wherever a moment survives, and the relaxation keeps the starting symmetry unless such an order lowers it. All this is at 0 K, for perfectly ordered crystals, without zero-point energy, spin–orbit coupling, a Hubbard U or long-range dispersion forces. VASP gives the energies, forces and stresses, and our own optimiser moves the atoms and the cell, with the stress corrected for the finite cutoff. In our tests, runs on one structure settled in states up to 0.17 eV per atom apart, and volumes were up to 8% too small."}, "structure": {"cell": {"a": 6.452, "c": 5.204}, "sites": [["Zr", "8h", 0.1639, 0.6639, 0], ["Ni", "4a", 0, 0, 0.25]], "relaxed_in": "MS2", "starting_structure": "a measured one from the Crystallography Open Database", "before_relaxation": {"space_group": "I4/mcm", "cell": {"a": 6.487, "c": 5.266}, "sites": [["Zr", "8h", 0.1641, 0.6641, 0], ["Ni", "4a", 0, 0, 0.25]]}}, "values": {"volume_Å3_per_atom": 18.06, "density_g_per_cm3": 7.39, "formation_energy_eV_per_atom": -0.312, "band_gap_eV": 0.0, "magnetic_order": "none"}, "measured": ["Measured at an unlisted temperature: a = 6.487 Å and c = 5.266 Å (Zeitschrift für Physikalische Chemie (Frankfurt Am Main) 163, 219, 1989; COD 1539772). The relaxed volume is 2.2% smaller. In the measured cell, the relaxed fractional coordinates put every atom within 0.01 Å of its measured place."], "notes_on_the_results": {"notes": ["Relaxed Zr₂Ni: space group I4/mcm, 6 atoms in the primitive cell, 18.06 Å³ per atom, 7.39 g/cm³", "Neighbours: Zr has 4 Ni at 2.74 Å and 11 Zr at 2.99 to 3.41 Å. Ni has 2 Ni at 2.60 Å and 8 Zr at 2.74 Å.", "Formation energy: −0.312 eV per atom, from hcp Zr (space group P6_3/mmc) and ferromagnetic fcc Ni (space group Fm-3m).", "Magnetism: no moments. No lower state came from starting with parallel or opposed spins.", "Band gap (MS2): none, so it is a metal. The density of states at the Fermi level, averaged over about 0.1 eV, is 1.00 per eV per atom."]}, "run_times": {"this_calculation": ["VASP, MS2 single point, 14 runs: from 3.4 min (6 atoms, 45 k-points, spin-polarised, light settings) to 24 min (12 atoms, 108 k-points, spin-polarised, light settings) on 4 vCPUs, summing to 2.2 h.", "VASP, MS2 single point, 2 runs (12 atoms, 108 k-points, spin-polarised, light settings): 6.8 to 7.3 min each on 16 vCPUs.", "The learned potential PET-OMat, finite-difference Hessian to precondition DFT's relaxation (6 atoms): 9 s on 4 vCPUs (AMD EPYC).", "VASP, MS2 relaxation (6 atoms, 192 k-points, 3 steps): 3.7 min on 16 vCPUs (AMD EPYC).", "VASP, MS2 single point with band energies (6 atoms, 8×8×8 k-mesh, bands at 106 k-points): 51 min on 16 vCPUs (AMD EPYC).", "Together these used 27 vCPU-hours."]}}